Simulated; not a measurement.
{"formula": "CrTe2", "space_group": "P-3m1", "property": "sound speeds, the Debye temperature, and rough estimates of the thermal conductivity", "method": {"name": "Christoffel's equation for sound, starting from the crystal as relaxed in PBEsol", "program": "dft", "run_in": "PBEsol", "by_quantity": ["Debye temperature, longitudinal speed of sound, transverse speed of sound: PBEsol, from the elastic constants"], "in_general": "The elastic constants, from strained cells in the ground state's own method, give the speeds and the Debye temperature. Cahill's model gives the conductivity of a glass, and Slack's formula a rough one for the crystal, with no scattering calculated and the anharmonicity guessed from Poisson's ratio. In our test on 51 measured crystals, with r²SCAN's elastic constants, Slack's was typically off by a factor of 2.6, either way. The ground state's own program gives the stresses. Our own scripts fit the elastic constants to them, and apply the published formulas.", "caveats": ["PBEsol has no long-range dispersion forces, so any speed that rests on contacts between neutral layers, chains or molecules is unsure.", "The ground state's runs didn't search the filling of the open d or f shell, so a state of lower energy, perhaps with a gap, may have been missed."]}, "notes": ["PBEsol has no long-range dispersion forces, so any speed that rests on contacts between neutral layers, chains or molecules is unsure."], "structure": {"cell": {"a": 3.75, "c": 5.986}, "sites": [["Cr", "1a", 0, 0, 0], ["Te", "2d", "1/3", "2/3", 0.2573]], "relaxed_in": "PBEsol", "starting_structure": "a calculated one from the Materials Project"}, "values": {"longitudinal_sound_speed_of_a_polycrystal_in_km/s": 3.21, "shear_sound_speed_of_a_polycrystal_in_km/s": 1.76, "Debye_mean_of_the_sound_speeds_in_km/s": 1.93, "highest_sound_speed_in_any_direction_in_km/s": 3.6, "lowest_sound_speed_in_any_direction_in_km/s": 1.45, "acoustic_impedance_of_a_polycrystal_in_MRayl": 22.5, "Debye_temperature_from_the_elastic_constants_in_K": 198, "least_lattice_thermal_conductivity_at_300_K_by_Cahill's_model_in_W/(m_K)": 0.43, "lattice_thermal_conductivity_at_300_K_by_Slack's_formula_in_W/(m_K)": null}, "notes_on_the_results": {"notes": ["Sound, from the elastic constants by the DFT code's PBEsol: in a polycrystal 3.21 km/s lengthwise and 1.76 in shear, from a bulk modulus of 43.3 GPa, a shear modulus of 21.6 GPa and a density of 7.00 g/cm³. Its acoustic impedance is 22.5 MRayl.", "The three waves' speeds in km/s are 3.50, 2.18 and 1.45 along a; 2.85, 1.67 and 1.67 along c. Over all directions they range from 1.45 to 3.60.", "Debye temperature: 198 K, from a mean speed of 1.93 km/s, which is over the single crystal's directions and weights the slowest waves most.", "Cahill's model gives 0.43 W/(m K) at 300 K for the conductivity that its lattice would have as a glass, which is roughly the least that it could have.", "In PBEsol it is a metal, whose electrons carry and scatter heat, so Slack's estimate is left out."]}, "run_times": {"this_calculation": ["PBEsol relaxation in a fixed cell for the elastic constants, 5 runs (3 atoms, 5,200 k-points, spin-polarised): from 44 s (3 steps) to 5.2 min (5 steps) on 16 vCPUs, summing to 11 min."]}}